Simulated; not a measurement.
{"formula": "PdTeO4", "space_group": "Pbcn", "property": "relaxed structure and formation energy", "method": {"name": "r²SCAN", "program": "our DFT code", "known_error": "On oxides and halides in our tests, it missed measured formation enthalpies by 0.07 eV per atom and volumes by 1% on average. Its competing phases and elements may have used any of our builds. Put on one zero, their energies agreed within 0.13 meV per atom in nine of ten, but about one magnetic run in fifty ended in another state."}, "notes": ["A learned potential took the relaxation's first steps, and DFT finished it. No distortion of lower symmetry was looked for, except any that an order of spins or orbitals brings, so the crystal may be unstable against one.", "The values with spin–orbit coupling rest on a further run, with no atom moved and the spins started along c. All the others leave it out. In our tests on six compounds, our DFT code and VASP differed by 0.01 eV per atom on average in the coupling's effect on the formation energy.", "The hull is built from a list of measured and predicted phases of these elements, in the same method. Most of those were relaxed by a learned potential and then loosely by DFT, which in a few left the potential's cell as it was.", "In our tests the cohesive energies of 22 transition metals missed by 0.4 eV per atom on average, and a compound carries its elements' errors in proportion.", "A label such as O1 counts that element's sites, in the structure's order.", "The formation energy is relative to fcc Pd (ferromagnetic in r²SCAN, unlike the real metal; the moments lower that metal by about 10 meV per Pd atom), trigonal Te and O₂ molecules.", "r²SCAN can choose the wrong magnetic order, or give one to a crystal that really has none."], "caution": "Some of these results are doubtful; see the notes after them.", "values": {"formation_energy_eV_per_atom": -0.749, "energy_above_hull_meV_per_atom": 68, "cohesive_energy_eV_per_atom": 3.7, "band_gap_eV": 0.27, "gap_is_direct": false, "least_direct_gap_eV": 0.43, "density_g_per_cm3": 6.86, "volume_Å3_per_atom": 12.02, "magnetic_order": "antiferromagnetic", "kind_of_order_is_decided_in_this_method": true, "net_moment_μB_per_formula_unit": 0.0, "formation_energy_with_spin_orbit_eV_per_atom": -0.737, "band_gap_with_spin_orbit_eV": 0.22, "dimensions_of_bonding": 3, "is_polar": false, "nearest_neighbours_Å": {"Te–O": 1.88, "Pd–O": 2.15}, "neighbours": {"Pd": "6 O (4 at 2.15 and 2 at 2.27 Å) [PdO₆ octahedron, angles 72 to 108°]", "Te": "6 O (2 at 1.88, 2 at 1.97 and 2 at 2.03 Å) [TeO₆ octahedron, angles 83 to 96°]", "O1": "1 Te at 1.88 Å and 2 Pd at 2.15 Å", "O2": "2 Te at 1.97 and 2.03 Å (135° apart) and 1 Pd at 2.27 Å"}, "shortest_distances_of_other_pairs_Å": {"Pd–Pd": 3.7}, "lowest_mixture_of_other_formulas": [{"formula": "TeO3", "space_group": "R-3c", "share_of_atoms": 0.667, "formation_energy_eV_per_atom": -0.932, "structure_is_from": "the Materials Project"}, {"formula": "PdO", "space_group": "P4_2/mmc", "share_of_atoms": 0.333, "formation_energy_eV_per_atom": -0.586, "structure_is_from": "the Materials Project"}], "energy_above_that_mixture_meV_per_atom": 68}, "structure": {"cell": {"a": 4.779, "b": 5.655, "c": 10.674}, "sites": [["Pd", "4a", 0, 0, 0], ["Te", "4c", 0, 0.3277, 0.25], ["O", "8d", 0.179, 0.3011, 0.0933], ["O", "8d", 0.243, 0.0648, 0.3207]], "relaxed_in": "r²SCAN", "before_relaxation": {"source": "a calculated one from the Alexandria database", "space_group": "Pbcn", "cell": {"a": 4.92, "b": 5.782, "c": 10.613}, "sites": [["Pd", "4a", 0, 0, 0], ["Te", "4c", 0, 0.3145, 0.25], ["O", "8d", 0.2111, 0.2723, 0.0858], ["O", "8d", 0.2193, 0.0485, 0.333]]}}, "notes_on_the_results": {"notes": ["Through its 6 O, Pd shares edges with 2 Te, and corners with 4 Pd (Pd–O–Pd 119°) and 4 Te. Through its 6 O, Te shares edges with 2 Pd, and corners with 4 Pd and 4 Te (Te–O–Te 135°).", "Another structure of this formula, one built by analogy with a form of NiTeO₄, in space group P2_1/c, lies 1 meV per atom above the crystal, which counts as a tie, and has nearly the same volume.", "The band gap is indirect, from the zone-boundary point k = (0, 0.5, 0) to Γ. The least direct gap lies at Γ. Here k is in the reciprocal axes of the conventional cell.", "Spin–orbit coupling changes the gap by at most a third, and on average narrows the direct gaps by under a third of the least one, so the bands are taken not to be inverted by it.", "Without a U, the gap in r²SCAN of a compound with moments on an open d shell can be several times too narrow."]}, "run_times": {"relaxation_and_ground_state": ["The learned potential PET-MAD, first guess at the structure, which DFT may not use (24 atoms): 16 s on 4 vCPUs (AMD EPYC).", "Our DFT code, r²SCAN single point, 5 runs (24 atoms): from 15 s (64 k-points, light settings) to 30 s (36 k-points, spin-polarised) on 4 vCPUs (AMD EPYC), summing to 1.8 min.", "Our DFT code, r²SCAN single point, 19 runs: from 8 s (24 atoms, 64 k-points, spin-polarised, light settings) to 34 s (24 atoms, 336 k-points, spin-polarised) on 16 vCPUs (AMD EPYC), summing to 5.2 min.", "Our DFT code, r²SCAN relaxation, 7 runs (24 atoms): from 25 s (64 k-points, spin-polarised, 6 steps) to 87 s (144 k-points, spin-polarised, 13 steps) on 16 vCPUs (AMD EPYC), summing to 4.4 min.", "Our DFT code, r²SCAN single point with band energies, 5 runs (24 atoms, spin-polarised): from 15 s (144 k-points, bands at 9 k-points) to 44 s (144 k-points, bands at 162 k-points) on 16 vCPUs (AMD EPYC), summing to 2.0 min.", "Our DFT code, r²SCAN+SOC single point with band energies, 2 runs (24 atoms, 48 k-points): 31 s (bands at 14 k-points) and 46 s (with a search for the band edges over many further k-points) on 16 vCPUs (AMD EPYC).", "Together these used 3.6 vCPU-hours."]}}